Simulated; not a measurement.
{"formula": "K6Yb3P5S20", "space_group": "C2/c", "property": "a calculation that gave no result", "of": "the gap and the moments in a hybrid functional", "method": {"name": "a hybrid functional, starting from the crystal as relaxed in r²SCAN+rVV10", "program": "The DFT code for the ground state", "settings": {"hybrid": "HSE06"}, "in_general": "Bands and any moments are made self-consistent in the hybrid from the ground state's magnetic order, with atoms held and without spin–orbit coupling. The less a crystal screens, the more exact exchange it needs. In our tests against 125 nonmagnetic solids' measured gaps, HSE06 was mostly nearer where PBE0 gave under 5 eV, which averaged 0.5 too wide. PBE0 was nearer above. Beyond 6.5 eV both fell short. The DFT code gives the levels and the moments, and our own scripts find the band edges among them."}, "notes": ["Its times may leave out other runs that it had begun."], "structure": {"cell": {"a": 26.977, "b": 12.537, "c": 25.183, "beta": 118.15}, "sites": [["K", "8f", 0.03, 0.1791, 0.0207], ["K", "8f", 0.0701, 0.2126, 0.2276], ["K", "8f", 0.0722, 0.1989, 0.7312], ["K", "8f", 0.1665, 0.3268, 0.5779], ["K", "8f", 0.1778, 0.4066, 0.3623], ["K", "8f", 0.2152, 0.2949, 0.0743], ["Yb", "8f", 0.0138, 0.486, 0.877], ["Yb", "8f", 0.1286, 0.0084, 0.442], ["Yb", "8f", 0.2334, 0.0387, 0.2454], ["P", "8f", 0.0692, 0.2647, 0.4103], ["P", "8f", 0.0856, 0.2607, 0.9074], ["P", "8f", 0.1263, 0.4505, 0.6915], ["P", "8f", 0.169, -0.0039, 0.5977], ["P", "8f", 0.1808, 0.0311, 0.3414], ["S", "8f", 0.0247, 0.1262, 0.3909], ["S", "8f", 0.0364, 0.1318, 0.8993], ["S", "8f", 0.0453, 0.3602, 0.4612], ["S", "8f", 0.0511, 0.3498, 0.3333], ["S", "8f", 0.0541, 0.3441, 0.8277], ["S", "8f", 0.0684, 0.3597, 0.6229], ["S", "8f", 0.0816, 0.4576, 0.2212], ["S", "8f", 0.0866, 0.3658, 0.9709], ["S", "8f", 0.0945, 0.0485, 0.5313], ["S", "8f", 0.0983, 0.0292, 0.3208], ["S", "8f", 0.1524, 0.2294, 0.4531], ["S", "8f", 0.1627, 0.2023, 0.9309], ["S", "8f", 0.1592, 0.1351, 0.1413], ["S", "8f", 0.1719, 0.4591, 0.163], ["S", "8f", 0.1822, 0.3602, 0.7616], ["S", "8f", 0.1937, 0.0968, 0.7986], ["S", "8f", 0.2007, 0.1679, 0.309], ["S", "8f", 0.2099, 0.1115, 0.661], ["S", "8f", 0.2153, 0.0422, 0.0555], ["S", "8f", 0.2303, 0.0258, 0.4321]], "relaxed_in": "r²SCAN+rVV10", "starting_structure": "a measured one from the Crystallography Open Database"}, "notes_on_the_results": {"notes": ["For this cell, the quick way to the hybrid's levels needs more memory than its run had here, and the other way might outlast the hours that it's given."]}, "run_times": {"this_calculation": ["The DFT code, check of an input that wasn't run, unfinished, 2 runs: 19 to 32 s each on 32 vCPUs."]}}